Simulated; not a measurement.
{"formula": "CrF5", "space_group": "Pbcm", "property": "band gap", "method": {"name": "HSE06, without phonons or spin–orbit coupling", "program": "dft", "known_error": "In our tests on 44 magnetic insulators of 3d metals, HSE06 missed the measured gap, mostly an edge of absorption, by 0.7 eV on average, and was usually too wide."}, "notes": ["HSE06's band edges were sought on its k-mesh, at points where the ground state's bands lie at or near their edges, and where its own levels pointed to a narrower gap. So a place that symmetry doesn't fix is usually taken from those bands, and is only rough.", "Excitations within a partly filled d shell can absorb light far below this gap.", "Coordinates of k are in the reciprocal axes of the conventional cell.", "The remaining notes are on the crystal's structure and ground state.", "r²SCAN+U+rVV10 can choose the wrong magnetic order, or give one to a crystal that really has none."], "structure": {"cell": {"a": 7.473, "b": 7.51, "c": 5.499}, "sites": [["Cr", "4d", 0.2409, 0.0886, 0.25], ["F", "4c", 0.1511, 0.25, 0], ["F", "4d", 0.0243, 0.0217, 0.25], ["F", "4d", 0.4196, 0.2277, 0.25], ["F", "8e", 0.3141, 0.5506, 0.5253]], "relaxed_in": "r²SCAN+U+rVV10 (U = 1 eV on Cr)", "starting_structure": "a calculated one from the Materials Project"}, "values": {"band_gap_eV": 3.11, "gap_type": "indirect, but nearly direct", "valence_top_at": "near k = (0.46, 0.38, 0.5)", "conduction_bottom_at": "zone-boundary point k = (0, 0, 0.5)", "least_direct_gap_eV": 3.13, "least_direct_gap_at": "near k = (0.38, 0.21, 0.5)", "sizes_of_the_largest_moments_within_atomic_spheres_μB": {"Cr": 0.84}}, "ground_state": {"method": "r²SCAN+U+rVV10", "program": "dft", "energy_above_hull_meV_per_atom": 0, "band_gap_eV": 1.07, "magnetic_order": "antiferromagnetic"}, "run_times": {"this_property": ["HSE06 single point with band energies (24 atoms, 36 k-points, bands at 2 k-points, spin-polarised): 4.4 min on 16 vCPUs (AMD EPYC)."]}}